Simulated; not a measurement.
{"formula": "Cs2Gd6N2Te7", "space_group": "C2/m", "property": "band gap", "method": {"name": "HSE06, without phonons or spin–orbit coupling, but for the values that name the coupling", "program": "dft", "known_error": "In our tests on 150 semiconductors to which it gave 1 to 4 eV, HSE06 missed the measured gap by 0.3 eV on average, and was up to about 1 eV too narrow in ionic ones."}, "notes": ["That is with the moments along c, and is only an estimate, since a magnet's band edges may be other states in the two methods.", "Coordinates of k are in the reciprocal axes of the conventional cell.", "The remaining notes are on the crystal's structure and ground state.", "r²SCAN+rVV10 can choose the wrong magnetic order, or give one to a crystal that really has none."], "caution": "The crystal's structure or ground state is in some doubt; see the notes after the results.", "values": {"band_gap_eV": 1.4, "gap_type": "indirect", "valence_top_at": "Γ", "conduction_bottom_at": "zone-boundary point k = (1, 0, 0)", "least_direct_gap_eV": 1.47, "least_direct_gap_at": "Γ", "band_gap_with_spin_orbit_eV": 1.27}, "structure": {"cell": {"a": 23.981, "b": 4.238, "c": 11.444, "beta": 103.71}, "sites": [["Cs", "4i", 0.0663, 0, 0.6974], ["Gd", "4i", 0.1648, 0, 0.391], ["Gd", "4i", 0.2158, 0, 0.13], ["Gd", "4i", 0.4098, 0, 0.8629], ["N", "4i", 0.1377, 0, 0.1956], ["Te", "2a", 0, 0, 0], ["Te", "4i", 0.2405, 0, 0.6623], ["Te", "4i", 0.3367, 0, 0.0584], ["Te", "4i", 0.4254, 0, 0.5952]], "relaxed_in": "r²SCAN+rVV10", "starting_structure": "a calculated one from the Open Quantum Materials Database"}, "ground_state": {"method": "r²SCAN+rVV10", "program": "dft", "energy_above_hull_meV_per_atom": 0, "band_gap_eV": 1.06, "band_gap_with_spin_orbit_eV": 0.93, "magnetic_order": "antiferromagnetic", "kind_of_order_is_decided_in_this_method": false}, "notes_on_the_results": {"notes": ["At their nearest, the two edges' k-points lie 0.27 Å⁻¹ apart.", "The gap with spin–orbit coupling is HSE06's, less the 0.13 eV that the coupling takes from the gap in r²SCAN+rVV10 on this structure.", "The remaining notes are on the crystal's structure and ground state.", "The magnetic order is undecided, since the lowest states are too close to rank with confidence.", "The gap depends on the order: in r²SCAN+rVV10 and on the same k-points, another state, with a net moment of 14.0 μB per formula unit, has a gap that is 0.11 eV narrower."]}, "run_times": {"this_property": ["HSE06 single point with band energies (17 atoms, 15 k-points, bands at 3 k-points, spin-polarised): 1.9 min on 16 vCPUs (AMD EPYC).", "PBEsol+U single point (17 atoms, 10 k-points, spin-polarised): 41 s on 4 vCPUs (AMD EPYC).", "HSE06 single point (17 atoms, 15 k-points, spin-polarised): 8.1 min on 16 vCPUs (AMD EPYC).", "Together these used 2.7 vCPU-hours."]}}